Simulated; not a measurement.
{"formula": "WCr2Ni9", "space_group": "P4/mmm", "property": "optical response and colour of a metal", "method": {"name": "r²SCAN", "program": "dft", "known_error": "In our tests on 21 metals, its reflectance near 633 nm missed the measured one by 4 percentage points in the median, but by 19 to 28 in copper, TiN and AuAl₂, and in an earlier test by 38 in VN."}, "notes": ["The spectrum is that of independent particles, without local fields or spin–orbit coupling. The free electrons' damping isn't calculated, but taken as 0.1 eV. The transitions between bands are smeared by 0.1 eV, and their lifetimes, which would smooth peaks and dips, are left out.", "A reflectance is a flat surface's at normal incidence, and the colour is that of its mirror reflection in daylight. They and ε are means over polarisations. The film is free-standing and has that mean ε, and the sunlight is AM1.5G. The sphere is far smaller than the wavelength, and a value for a range is a mean over photon energy.", "These are the figures of the magnetic order that is given, and can change much with that order. The plasma energy and colour can be far off if the moments are false.", "The lowest plasmon is taken as the first energy at which ε₁ rises through zero with an ε₂ under 2, or under 5 if that zero is sharp. The strongest peak of energy loss can lie far higher. Over 8 eV ε₁ often grazes zero, so the plasmon can be many eV wide, and another zero could have counted. Its energy hasn't been tested against measurement.", "The remaining notes are on the crystal's structure and ground state.", "r²SCAN puts the magnetic metals Cr, Fe and Co too low in energy beside many of their compounds, so one that has been made can seem unstable, most of all where that element is among its competing phases.", "r²SCAN can give a metal moments that are too large, or that the real one lacks, and can choose the wrong order."], "structure": {"cell": {"a": 3.569, "c": 10.645}, "sites": [["W", "1a", 0, 0, 0], ["Cr", "2g", 0, 0, 0.34], ["Ni", "1c", 0.5, 0.5, 0], ["Ni", "2e", 0, 0.5, 0.5], ["Ni", "2h", 0.5, 0.5, 0.3322], ["Ni", "4i", 0, 0.5, 0.1651]], "relaxed_in": "r²SCAN", "starting_structure": "a calculated one from the Alexandria database"}, "values": {"unscreened_plasma_energy_of_free_electrons_eV": 2.83, "least_unscreened_plasma_energy_over_polarisations_eV": 2.0, "polarisation_of_plasmon_and_onset": "across c", "lowest_plasmon_eV": 12.95, "interband_onset_eV": null, "reflectance_percent": {"450 nm": 65, "550 nm": 65, "633 nm": 63, "650 nm": 63}, "permittivity_at_633_nm": {"ε1": 0.24, "ε2": 38}, "interband_ε2": {"0.5 eV": 99, "0.75 eV": 66, "1 eV": 47, "1.25 eV": 40, "1.5 eV": 38, "2 eV": 38, "3 eV": 21, "5 eV": 7.5}, "colour_CIELAB": {"L*": 84, "a*": 0, "b*": -1, "C*": 1}, "sunlight_absorbed_by_an_opaque_piece_percent": 35, "daylight_through_a_10_nm_film_percent": 11, "width_of_hyperbolic_range_eV": 0.0, "absorption_of_a_small_sphere_in_water_um2_per_um3": {"400 to 700 nm": 9.0, "700 to 1350 nm": 3.4}, "mean_interband_ε2_from_800_to_2500_nm": 53}, "ground_state": {"method": "r²SCAN", "program": "dft", "energy_above_hull_meV_per_atom": 40, "magnetic_order": "ferromagnetic"}, "notes_on_the_results": {"notes": ["The free electrons' plasma energy is 2.83 eV (3.2 across c and 2.0 along c). The plasmon is given for light polarised across c, where the crystal conducts best. That polarisation's ε₁ first rises through zero at 0.96 eV, but with an ε₂ of 44 that is too damped to count as a plasmon. The lowest zero that is sharp, or has little loss, is the plasmon at 12.95 eV.", "For light polarised across c, the ε₂ of the transitions between bands is already over 1 at 0.3 eV, the lowest energy that is looked at, so no onset is given. A clear window, in which it stays under 1 just above the plasmon, is looked for only where the plasmon lies under 5 eV.", "At 633 nm, by axis, ε is 1.0 + 38i across c and −1.3 + 39i along c.", "The absorption of a small sphere of it in water has no strong, clear peak between 0.5 and 5 eV, but rises to 72 μm² per μm³ by 5 eV. The sphere's plasmon needs ε₁ near −3.5 and a small ε₂.", "From 0.3 eV, the lowest energy that is looked at, to 0.74 eV, ε₁ is negative for one polarisation and positive for another, and that is the widest of several such stretches. But to count as hyperbolic it has to be larger in size than ε₂ in both, and no such range is 0.05 eV wide. Within that stretch it comes nearest at 0.33 eV, where ε is −63 + 157i across c and 51 + 121i along c."]}, "run_times": {"this_property": ["r²SCAN single point with independent-particle optics (12 atoms, 784 k-points, 196-point k-mesh for the optics, 212 bands, k·p interpolation between the k-points, spin-polarised): 2.1 min on 16 vCPUs (Intel Xeon)."]}}